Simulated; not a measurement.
{"formula": "Cs3As", "space_group": "P6_3cm", "property": "an insulator's quasiparticle gap, with spin–orbit coupling", "method": {"name": "G₀W₀ with spin–orbit coupling, starting from the crystal as relaxed in r²SCAN+rVV10", "program": "dft", "run_in": "G₀W₀ with spin–orbit coupling", "as_run": ["G₀W₀ from r²SCAN, by the DFT code, on the structure that r²SCAN+rVV10 relaxed in the DFT code, with the screening's full dependence on frequency and without phonons. Each band edge is then moved as spin–orbit coupling moves it in r²SCAN."], "by_quantity": ["band gap, least direct gap: G₀W₀ from r²SCAN, plus r²SCAN's shift by spin–orbit coupling"], "in_general": "One step of many-body perturbation theory corrects the band edges, usually r²SCAN's. With elements beyond Ni, each then moves as spin–orbit coupling moves it in r²SCAN. Excitons and phonons are left out. On 23 heavy-atom crystals it missed measured gaps by 0.2 eV on average and 0.9 at worst, mostly too wide. Beyond those, CsF's was 0.8 too narrow. Copper's filled d levels make gaps about 1 eV too narrow, probably partly because our basis is incomplete. The DFT code calculates the quasiparticle levels, and r²SCAN's with and without the coupling. Our own scripts extrapolate the first in plane waves and k-points, interpolate them onto the crystal's denser bands, and add the coupling's effect.", "caveats": ["No parameter was fitted to measurement, but r²SCAN is G₀W₀'s usual start here because it came nearest to measured gaps in tests, which may have included this crystal."]}, "notes": ["G₀W₀ from r²SCAN, by the DFT code, on the structure that r²SCAN+rVV10 relaxed in the DFT code, with the screening's full dependence on frequency and without phonons. Each band edge is then moved as spin–orbit coupling moves it in r²SCAN."], "values": {"band_gap_by_G₀W₀_plus_r²SCAN's_shift_by_spin–orbit_coupling_in_eV": 0.8, "least_direct_gap_by_G₀W₀_plus_r²SCAN's_shift_by_spin–orbit_coupling_in_eV": 0.84, "excess_of_the_least_direct_gap_over_the_band_gap_by_G₀W₀_plus_r²SCAN's_shift_by_spin–orbit_coupling_in_eV": 0.04}, "structure": {"cell": {"a": 10.652, "c": 11.097}, "sites": [["Cs", "2a", 0, 0, 0], ["Cs", "4b", "1/3", "2/3", 0.1554], ["Cs", "6c", 0.29, 0, 0.2556], ["Cs", "6c", 0.3705, 0, 0.926], ["As", "6c", 0.3271, 0, 0.5894]], "relaxed_in": "r²SCAN+rVV10", "starting_structure": "a measured one from the Crystallography Open Database"}, "notes_on_the_results": {"notes": ["Band gap in G₀W₀, with spin–orbit coupling: 0.80 eV, indirect, from M to Γ. The least direct gap is 0.84 eV, at Γ. Other k-points, in another valley or along a flat band, lie so near an edge in energy that whether the gap is direct is too close to tell. Taken at face value, the valence band is 0.01 eV lower at A than at M. Without the coupling the band gap is 0.80 eV. The steps and the error that follow are of that gap.", "In r²SCAN without rVV10, G₀W₀'s two edge states lie 0.46 eV apart. With bare exact exchange in place of r²SCAN's exchange and correlation they would lie 4.9 eV apart, so screening takes back 4.1 eV. The quasiparticles' weights Z are 0.69 at the top and 0.76 at the bottom.", "Convergence: 27 k-points, with the screening and the empty bands cut off at 100 eV, give an unconverged 0.67 eV. Extrapolating the mesh, from 8 and 27 points, changes that by +0.01 eV. Extrapolating the basis, by runs with harder PAW files and cutoffs of up to 260 eV on a coarser mesh, and by a remainder that is fitted to higher cutoffs in small cells, changes it by +0.12 eV. The numerical error is about ±0.06 eV, mostly from the basis."], "on_the_method": {"caveats": ["The numerical error is about ±0.06 eV, mostly from the basis."], "uncertainty_of_the_calculation": {"band gap": "0.06 eV"}}}, "run_times": {"this_calculation": ["G₀W₀@r²SCAN quasiparticle energies with their ground state, 3 runs (24 atoms): from 20 s (1 k-point, 2,602 bands, 100 eV screening cutoff) to 2.3 min (1 k-point, 2,790 bands, 105 eV screening cutoff) on 16 vCPUs (AMD EPYC), summing to 3.4 min.", "G₀W₀@r²SCAN quasiparticle energies with their ground state, 4 runs (24 atoms): from 69 s (2×2×2 k-mesh, 2,602 bands, 100 eV screening cutoff) to 15 min (1 k-point, 10,507 bands, 260 eV screening cutoff) on 60 vCPUs (AMD EPYC), summing to 23 min.", "r²SCAN+rVV10 single point with band energies (24 atoms, 3×3×3 k-mesh, bands at 5 k-points): 28 s on 16 vCPUs (Intel Xeon).", "r²SCAN single point (24 atoms, 18 k-points): 66 s on 4 vCPUs (Intel Xeon).", "r²SCAN single point (24 atoms, 4×4×4 k-mesh): 15 s on 16 vCPUs (AMD EPYC).", "r²SCAN single point with band energies, 2 runs (24 atoms, 3×3×3 k-mesh): 20 s (bands at 19 k-points) and 31 s (bands at 40 k-points) on 16 vCPUs (AMD EPYC).", "r²SCAN single point with band energies (24 atoms, 3×3×3 k-mesh, bands at 2 k-points): 63 s on 4 vCPUs (Intel Xeon).", "r²SCAN+SOC single point with band energies (24 atoms, 3×3×3 k-mesh, with a search for the band edges over many further k-points): 55 s on 16 vCPUs (AMD EPYC).", "Together these used 25 vCPU-hours."]}}